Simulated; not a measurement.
{"series": "recombinative desorption, as the cover of the other sites changes (reaction: Cl* + H* → HCl(g); crystal: Ge; face: (001)-2×1; at neighbouring atoms of two dimers in one row (Ge–Cl and Si–H))", "what_changes": "the cover of the other sites", "about": "These values are gathered from the members' own records, and the series may have further members that aren't given here. A pair of members is compared in the methods that have both. The methods disagree on it if two put it in opposite orders, each by more than any stated margin, and it's otherwise too close to tell if one is within that margin. Signs are counted likewise. A percentage is null where the mean size is within the margin. Agreement between methods doesn't show that they're right.", "quantities": [{"quantity": "the largest rise on the whole way from the reactants to the products, any desorption included, in eV", "methods_and_checks": [{"for": ["H"], "about": "Plane-wave PAW DFT on slabs in the DFT code, with no zero-point terms. A learned potential proposed the structures, r²SCAN+rVV10 converged them, and any other method is a single point on those. This sort of step missed our check against measurements. Against 6 measured barriers to the desorption of H₂ from Si, Ge and diamond, and of HCl and HBr from Ge, with zero-point terms added and the lowest of our mechanisms for each, r²SCAN+rVV10 was off by 0.33 eV on average (15% of their mean size), and too high in 4. On the same structures the error was 0.34 eV (15%) in HSE06-D3(BJ), 0.43 eV (19%) in rev-vdW-DF2, 0.49 eV (21%) in RPBE. Of 8 differences over 0.3 eV between those cases, r²SCAN+rVV10 had the right sign in 8, and was off by 0.63 eV (39%) on average. Most of the references rest on desorption peaks with an assumed prefactor, and are uncertain by about 15%. The largest misses, on diamond, are each for one mechanism. RPBE has no dispersion term, so can put a state that dispersion binds, as it does a large adsorbed molecule, far too high. The methods' agreement is therefore also counted without it. A value “on a cluster” is a hybrid's on the slab, corrected to the named method on a cluster that is cut from it, and so isn't independent of that hybrid's."}, {"for": ["none"], "about": "Plane-wave PAW DFT on slabs in the DFT code, with no zero-point terms. A learned potential proposed the structures, r²SCAN+rVV10 converged them, and any other method is a single point on those. This sort of step missed our check against measurements. Against 6 measured barriers to the desorption of H₂ from Si, Ge and diamond, and of HCl and HBr from Ge, with zero-point terms added and the lowest of our mechanisms for each, r²SCAN+rVV10 was off by 0.33 eV on average (15% of their mean size), and too high in 4. On the same structures the error was 0.34 eV (15%) in HSE06-D3(BJ), 0.43 eV (19%) in rev-vdW-DF2, 0.49 eV (21%) in RPBE. Of 8 differences over 0.3 eV between those cases, r²SCAN+rVV10 had the right sign in 8, and was off by 0.63 eV (39%) on average. Most of the references rest on desorption peaks with an assumed prefactor, and are uncertain by about 15%. The largest misses, on diamond, are each for one mechanism. RPBE has no dispersion term, so can put a state that dispersion binds, as it does a large adsorbed molecule, far too high. The methods' agreement is therefore also counted without it."}], "members": [{"member": "H", "note": "No saddle was found.", "r²SCAN+rVV10": 2.7, "HSE06-D3(BJ)": 2.67, "rev-vdW-DF2": 2.29, "RPBE": 2.03, "ωB97M-V on a cluster": 2.79}, {"member": "none", "note": "No saddle was found.", "r²SCAN+rVV10": 2.14, "HSE06-D3(BJ)": 2.06, "rev-vdW-DF2": 1.83, "RPBE": 1.51}], "agreement": {"margin": 0.03, "all methods but RPBE and ωB97M-V on a cluster": {"on_each_member's_sign": {"agree": 2, "disagree": 0}, "on_each_pair's_order": {"agree": 1, "disagree": 0}}, "all methods": {"on_each_member's_sign": {"agree": 2, "disagree": 0}, "on_each_pair's_order": {"agree": 1, "disagree": 0}}, "HSE06-D3(BJ) against r²SCAN+rVV10": {"on_each_member's_sign": {"agree": 2, "disagree": 0}, "on_each_pair's_order": {"agree": 1, "disagree": 0}, "mean_difference": -0.055, "mean_absolute_difference_as_percent_of_the_mean_size": 2.3, "mean_absolute_difference_in_changes_between_members_as_percent_of_their_mean_size": 8.9}, "rev-vdW-DF2 against r²SCAN+rVV10": {"on_each_member's_sign": {"agree": 2, "disagree": 0}, "on_each_pair's_order": {"agree": 1, "disagree": 0}, "mean_difference": -0.36, "mean_absolute_difference_as_percent_of_the_mean_size": 14.9, "mean_absolute_difference_in_changes_between_members_as_percent_of_their_mean_size": 17.9}, "RPBE against r²SCAN+rVV10": {"on_each_member's_sign": {"agree": 2, "disagree": 0}, "on_each_pair's_order": {"agree": 1, "disagree": 0}, "mean_difference": -0.65, "mean_absolute_difference_as_percent_of_the_mean_size": 26.9, "mean_absolute_difference_in_changes_between_members_as_percent_of_their_mean_size": 7.1}}}, {"quantity": "the reaction energy, in eV", "methods_and_checks": [{"for": ["H"], "about": "Plane-wave PAW DFT on slabs in the DFT code, with no zero-point terms. A learned potential proposed the structures, r²SCAN+rVV10 converged them, and any other method is a single point on those. This sort of step missed our check against measurements. Against 6 measured barriers to the desorption of H₂ from Si, Ge and diamond, and of HCl and HBr from Ge, with zero-point terms added and the lowest of our mechanisms for each, r²SCAN+rVV10 was off by 0.33 eV on average (15% of their mean size), and too high in 4. On the same structures the error was 0.34 eV (15%) in HSE06-D3(BJ), 0.43 eV (19%) in rev-vdW-DF2, 0.49 eV (21%) in RPBE. Of 8 differences over 0.3 eV between those cases, r²SCAN+rVV10 had the right sign in 8, and was off by 0.63 eV (39%) on average. Most of the references rest on desorption peaks with an assumed prefactor, and are uncertain by about 15%. The largest misses, on diamond, are each for one mechanism. RPBE has no dispersion term, so can put a state that dispersion binds, as it does a large adsorbed molecule, far too high. The methods' agreement is therefore also counted without it. A value “on a cluster” is a hybrid's on the slab, corrected to the named method on a cluster that is cut from it, and so isn't independent of that hybrid's."}, {"for": ["none"], "about": "Plane-wave PAW DFT on slabs in the DFT code, with no zero-point terms. A learned potential proposed the structures, r²SCAN+rVV10 converged them, and any other method is a single point on those. This sort of step missed our check against measurements. Against 6 measured barriers to the desorption of H₂ from Si, Ge and diamond, and of HCl and HBr from Ge, with zero-point terms added and the lowest of our mechanisms for each, r²SCAN+rVV10 was off by 0.33 eV on average (15% of their mean size), and too high in 4. On the same structures the error was 0.34 eV (15%) in HSE06-D3(BJ), 0.43 eV (19%) in rev-vdW-DF2, 0.49 eV (21%) in RPBE. Of 8 differences over 0.3 eV between those cases, r²SCAN+rVV10 had the right sign in 8, and was off by 0.63 eV (39%) on average. Most of the references rest on desorption peaks with an assumed prefactor, and are uncertain by about 15%. The largest misses, on diamond, are each for one mechanism. RPBE has no dispersion term, so can put a state that dispersion binds, as it does a large adsorbed molecule, far too high. The methods' agreement is therefore also counted without it."}], "members": [{"member": "H", "r²SCAN+rVV10": 2.7, "HSE06-D3(BJ)": 2.67, "rev-vdW-DF2": 2.29, "RPBE": 2.03, "ωB97M-V on a cluster": 2.79}, {"member": "none", "r²SCAN+rVV10": 2.14, "HSE06-D3(BJ)": 2.06, "rev-vdW-DF2": 1.83, "RPBE": 1.51}], "agreement": {"margin": 0.03, "all methods but RPBE and ωB97M-V on a cluster": {"on_each_member's_sign": {"agree": 2, "disagree": 0}, "on_each_pair's_order": {"agree": 1, "disagree": 0}}, "all methods": {"on_each_member's_sign": {"agree": 2, "disagree": 0}, "on_each_pair's_order": {"agree": 1, "disagree": 0}}, "HSE06-D3(BJ) against r²SCAN+rVV10": {"on_each_member's_sign": {"agree": 2, "disagree": 0}, "on_each_pair's_order": {"agree": 1, "disagree": 0}, "mean_difference": -0.055, "mean_absolute_difference_as_percent_of_the_mean_size": 2.3, "mean_absolute_difference_in_changes_between_members_as_percent_of_their_mean_size": 8.9}, "rev-vdW-DF2 against r²SCAN+rVV10": {"on_each_member's_sign": {"agree": 2, "disagree": 0}, "on_each_pair's_order": {"agree": 1, "disagree": 0}, "mean_difference": -0.36, "mean_absolute_difference_as_percent_of_the_mean_size": 14.9, "mean_absolute_difference_in_changes_between_members_as_percent_of_their_mean_size": 17.9}, "RPBE against r²SCAN+rVV10": {"on_each_member's_sign": {"agree": 2, "disagree": 0}, "on_each_pair's_order": {"agree": 1, "disagree": 0}, "mean_difference": -0.65, "mean_absolute_difference_as_percent_of_the_mean_size": 26.9, "mean_absolute_difference_in_changes_between_members_as_percent_of_their_mean_size": 7.1}}}]}